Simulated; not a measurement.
{"formula": "Sc3ZrFe8", "space_group": "R3m", "property": "orbital make-up of the electronic states", "method": {"name": "r²SCAN, with Löwdin's projections of the states", "program": "our DFT code", "known_error": "In our tests on 61 crystals, our DFT code and VASP agreed within 0.05 eV on a centre and 1 point on a share nine times in ten, but another choice of orbitals often changes a share by 10 to 60% of itself, and typically moves a centre by 0.1 eV, or by 0.3 for an early metal's d and 0.7 for a metal's p."}, "notes": ["Our DFT code projects the states on free atoms' orbitals, made orthogonal by Löwdin's method, and our own script averages over energy, so counts and shares are approximate.", "A shell's centre is the mean energy of the middle 80% of its filled states, over all its element's atoms, and its marks are the means around their 10% and 90% points. Its count includes its share of the bonds, so a formally empty shell has one too.", "Energies are from the Fermi level, and states are counted down to −12 eV, or −17 for Sc 3d and Zr 4d. A shell may have gaps between its marks, so its centre is a mean and needn't be a level. Weight in a distant band can pull a mark far out, and the centre too.", "Densities of states are of both spins, and are converged to about 5%, except beside narrow peaks and in dips. Those at the Fermi level are averaged over about 0.1 eV, so beside a steep edge they take in its tail.", "The rest of the states lies in shells that aren't named, such as most elements' outer s, or in no orbital, as between the atoms. Most metals' empty p shells aren't projected on, so their neighbours' counts and shares take in part of that weight.", "The d shell of Sc is wide enough to take in part of the neighbours' states, so its weight in the filled states and at the Fermi level can be too high.", "The remaining notes are on the crystal's structure and ground state.", "r²SCAN can give a metal moments that are too large, or that the real one lacks, and can choose the wrong order."], "structure": {"cell": {"a": 4.989, "c": 24.437}, "sites": [["Sc", "3a", 0, 0, 0], ["Sc", "3a", 0, 0, 0.1241], ["Sc", "3a", 0, 0, 0.4981], ["Zr", "3a", 0, 0, 0.6239], ["Fe", "3a", 0, 0, 0.3116], ["Fe", "3a", 0, 0, 0.8115], ["Fe", "9b", 0.1663, 0.8337, 0.8948], ["Fe", "9b", 0.1665, 0.8335, 0.3947]], "relaxed_in": "r²SCAN", "starting_structure": "a calculated one from the Alexandria database"}, "values": {"filled_shells": {"Sc 3d": {"electrons_per_atom": 2.0, "centre_eV": -1.49, "lower_mark_eV": -3.7, "upper_mark_eV": -0.3}, "Zr 4d": {"electrons_per_atom": 3.2, "centre_eV": -1.99, "lower_mark_eV": -3.9, "upper_mark_eV": -0.6}, "Fe 3d": {"electrons_per_atom": 6.8, "centre_eV": -2.1, "lower_mark_eV": -3.7, "upper_mark_eV": -0.6}}, "states_at_the_fermi_level_per_eV_per_atom": 0.28, "mean_states_per_eV_per_atom_in_ranges_from_the_fermi_level": {"−1.5 to 0 eV": 1.49, "−0.3 to 0 eV": 0.75, "0 to 0.3 eV": 0.24, "0 to 1.5 eV": 0.62}, "shares_at_the_fermi_level_percent": {"Fe 3d": 41, "Sc 3d": 17, "Zr 4d": 9, "the rest": 33}, "states_at_the_fermi_level_per_eV_per_atom_of_its_element": {"Sc 3d": 0.19, "Zr 4d": 0.3, "Fe 3d": 0.17}}, "ground_state": {"method": "r²SCAN", "program": "our DFT code", "energy_above_hull_meV_per_atom": 0, "magnetic_order": "ferrimagnetic"}, "notes_on_the_results": {"notes": ["Within 1.5 eV of the Fermi level the density of states, per eV and atom and averaged over about 0.1 eV, is highest (2.17) at −0.75 eV. It stays above half of that from −1.43 to −0.23 eV. Within 1.5 eV of the Fermi level it is lowest (0.22) at +0.10 eV."]}, "run_times": {"this_property": ["Our DFT code, r²SCAN single point with density of states (12 atoms, 8×8×8 k-mesh, 16×16×16 k-mesh for the density of states, spin-polarised): 2.7 min on 16 vCPUs (AMD EPYC)."]}}